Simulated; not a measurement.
{"formula": "HfS2", "space_group": "R-3m", "property": "quasiparticle band gap", "method": {"name": "G₀W₀ from r²SCAN, without phonons or spin–orbit coupling, but for the values that name the coupling", "program": "dft", "known_error": "In our tests on nine chalcogenides, nitrides and silicides of early transition metals, G₀W₀ from r²SCAN missed the measured gap by 0.15 eV on average, and was usually too wide."}, "notes": ["For the gap with spin–orbit coupling, each band edge is moved as the coupling moves it in r²SCAN.", "The DFT code gives the quasiparticle levels, and our own scripts extrapolate them in plane waves and k-points and interpolate them onto a denser mesh of k-points.", "Coordinates of k are in the reciprocal axes of the conventional cell."], "caution": "The crystal's structure or ground state is in some doubt; see the notes after the results.", "structure": {"cell": {"a": 3.633, "c": 18.021}, "sites": [["Hf", "3a", 0, 0, 0], ["S", "6c", 0, 0, 0.2536]], "relaxed_in": "r²SCAN+rVV10", "starting_structure": "a calculated one from the Alexandria database"}, "values": {"band_gap_eV": 2.11, "gap_type": "indirect", "valence_top_at": "near k = (0.06, 0.06, 0)", "conduction_bottom_at": "zone-boundary point k = (0, 0.5, 1)", "least_direct_gap_eV": 3.26, "least_direct_gap_at": "Γ", "numerical_error_eV": 0.05, "quasiparticle_weight_at_valence_top": 0.76, "quasiparticle_weight_at_conduction_bottom": 0.78, "gap_between_the_same_states_in_r²SCAN_eV": 1.28, "gap_between_the_same_states_with_bare_exchange_eV": 7.7, "band_gap_with_spin_orbit_eV": 2.11, "least_direct_gap_with_spin_orbit_eV": 3.19}, "measured": ["Measured on HfS2 (1T layered, P-3m1): band gap 2.0 eV.", "Measured on HfS2 (CdI2-type layered hexagonal, P-3m1): band gap 2.01 eV (single crystal, 300 K, optical absorption).", "Measured on HfS2 (P-3m1): band gap 1.7 eV."], "ground_state": {"method": "r²SCAN+rVV10", "program": "dft", "energy_above_hull_meV_per_atom": 7, "band_gap_eV": 1.26, "band_gap_with_spin_orbit_eV": 1.25, "magnetic_order": "none"}, "notes_on_the_results": {"notes": ["G₀W₀ starts from r²SCAN without rVV10, whose gap on this structure is 1.28 eV.", "On 256 k-points, with the screening and the empty bands cut off at 100 eV, G₀W₀'s gap is an unconverged 2.01 eV. Extrapolating the mesh, from 128 and 256 points, changes that by +0.01 eV. Extrapolating the basis, by runs with harder PAW files and cutoffs of up to 400 eV on a coarser mesh, and by a remainder that is fitted to higher cutoffs in small cells, changes it by +0.09 eV. An edge lies between the mesh's points, where the correction is interpolated. The numerical error is about ±0.05 eV, mostly from the basis.", "Spin–orbit coupling changes r²SCAN's gap by under 0.02 eV.", "The remaining notes are on the crystal's structure and ground state.", "The crystal lies 7 meV per atom above another structure of this formula, in space group P-3m1."]}, "run_times": {"this_property": ["G₀W₀@r²SCAN quasiparticle energies with their ground state, 6 runs (3 atoms): from 6 s (16 k-points, 175 bands, 100 eV screening cutoff) to 39 s (16 k-points, 1,266 bands, 400 eV screening cutoff) on 4 vCPUs (AMD EPYC), summing to 1.9 min.", "r²SCAN+rVV10 single point with band energies, 2 runs (3 atoms, 196 k-points): 4 s (bands at 27 k-points) and 5 s (bands at 2 k-points) on 4 vCPUs (AMD EPYC).", "r²SCAN single point, 2 runs (3 atoms): 3 s (196 k-points) and 4 s (500 k-points) on 4 vCPUs (AMD EPYC).", "r²SCAN single point with band energies, 3 runs (3 atoms, 196 k-points): from 5 s (bands at 16 k-points) to 6 s (bands at 99 k-points) on 4 vCPUs (AMD EPYC), summing to 16 s.", "r²SCAN+SOC single point with band energies (3 atoms, 196 k-points, with a search for the band edges over many further k-points): 11 s on 4 vCPUs (AMD EPYC).", "Together these used 11 vCPU-minutes."]}}